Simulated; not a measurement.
{"material": "amorphous As₃₅In₁₇Se₄₈", "family": "selector and phase-change alloys", "design": {"base": "Se", "second": "As", "second_percent": 35, "third": "In", "third_percent": 17, "fourth": null, "fourth_percent": 0}, "nominal_atomic_percent": {"As": 35.0, "In": 17.0, "Se": 48.0}, "method": "One cell of this glass, which learned potentials quenched from the melt and DFT then relaxed. One cell's values scatter about the glass's. The melts were cooled under a load, which was chosen to bring six trial glasses near their measured densities. So fast a quench leaves more disorder than a real glass has, and the composition may really crystallise or unmix. VASP then calculated the cells in r²SCAN+rVV10 at one k-point, without spin. A cell counts as relaxed if no force is over 0.15 eV/Å. A learned potential proposes how the ions follow a strain or a field, and directions in which it slides are pinned. That can leave one cell's modulus a fifth too high. The moduli are Voigt's averages, an upper bound. Neighbours are counted within 0.4 Å of the sum of their covalent radii but not across four-membered rings, and their means are over the atoms. The mean bond length averages each kind of bond's median. The formation energy is from the elements' crystals and molecules, whose runs had their own cutoff and k-meshes, with no correction. The electrons' responses are plain r²SCAN's. The spectrum is of independent electrons on a finer mesh, with the empty bands raised by HSE06's shift. Tauc's line is fitted where α is 100,000 to 400,000 per cm. The index is at 1550 nm, from that spectrum alone. The index leaves out the defects' absorption, below the Tauc gap or under 0.25 eV in r²SCAN. A nearly gapless cell's index can be a fifth from the others'.", "check_against_measurements": {"summary": "Against measurements on chalcogenide films and glasses, this method's mean error, and its root-mean-square error in a change, were: density 3% low and 4% (32 cases, and 1 with no value); Young's modulus 14% low and 20% (32 cases); index 7% high and 11% (18 cases); dielectric constant κ 4% high and 24% (8 cases, and 2 with no value); Tauc gap 22% low and 29% (27 cases). Over amorphous materials of all sorts, they were 1% high and 2% for 50 bond lengths, and 1% high and 13% for 53 coordination numbers. Between like materials the Tauc gap did no better than predicting no change. There were too few cases to judge dielectric constant κ. No formation energy or thermal conductivity was compared.", "properties": {"density": {"bar": "met", "least_change_taken_as_resolved": "10%"}, "Young's modulus": {"bar": "missed, with an error in a change of 20%, against a bar of 13% and 44% for predicting no change", "least_change_taken_as_resolved": "22%"}, "refractive index": {"bar": "missed, with an error in a change of 11%, against a bar of 3.5% and 22% for predicting no change", "least_change_taken_as_resolved": "13%"}, "mean bond length": {"bar": "missed, with an error in a change of 2.7% among films, against a bar of 2% and 22% for predicting no change", "least_change_taken_as_resolved": "4%"}, "mean coordination number": {"bar": "missed, with an error in a change of 13% (15% among films), against a bar of 10% and 69% for predicting no change", "least_change_taken_as_resolved": "17%"}}, "failed": {"Tauc gap, between like materials": "an error in a change of 29%, against a bar of 9% and 24% for predicting no change"}}, "atoms_in_the_cell": {"As": 35, "In": 17, "Se": 48}, "density_g_per_cm3": 4.92, "youngs_modulus_gpa": 24.197, "mean_coordination": 3.06, "mean_bond_length_angstrom": 2.576, "formation_energy_ev_per_atom": -0.222, "static_dielectric_constant": 15.914, "refractive_index": 3.024, "tauc_gap_ev": 1.267, "bulk_modulus_gpa": 19.866, "shear_modulus_gpa": 9.328, "electronic_dielectric_constant": 9.159, "hse06_gap_between_levels_at_gamma_ev": 0.783, "failures": [], "structure_from_the_learned_potential": {"cubic_cell_side_angstrom": 14.149, "positions_angstrom": {"As": [[2.089, 13.618, 10.376], [3.307, 0.935, 4.838], [1.428, 0.795, 13.606], [9.003, 3.163, 3.109], [0.111, 0.682, 11.195], [8.901, 7.656, 7.564], [11.641, 11.868, 7.213], [5.57, 13.632, 14.131], [0.503, 3.119, 10.963], [10.325, 2.481, 1.121], [7.567, 6.975, 5.565], [3.603, 12.71, 5.499], [0.771, 5.965, 9.651], [6.016, 12.717, 6.136], [3.1, 6.817, 9.438], [11.766, 4.834, 12.427], [6.003, 12.793, 10.788], [6.949, 3.536, 1.592], [7.343, 10.056, 3.898], [2.714, 7.534, 1.866], [4.281, 11.629, 3.367], [12.646, 3.368, 9.496], [6.847, 7.236, 8.971], [5.828, 10.331, 6.685], [1.322, 8.249, 12.296], [13.155, 1.013, 8.871], [6.612, 12.443, 3.714], [2.935, 3.837, 1.348], [11.07, 4.871, 0.676], [0.783, 7.817, 3.42], [2.205, 5.936, 12.673], [1.373, 5.736, 0.821], [1.062, 11.34, 10.102], [5.001, 9.527, 4.506], [5.204, 0.777, 11.986]], "In": [[10.86, 0.056, 4.237], [8.06, 7.063, 2.024], [2.747, 3.463, 7.224], [0.455, 10.535, 0.796], [10.195, 4.408, 5.351], [0.816, 3.572, 4.404], [9.607, 0.755, 7.548], [8.837, 10.336, 10.742], [11.955, 9.763, 12.106], [9.331, 12.925, 13.126], [3.565, 10.208, 7.962], [5.575, 4.546, 11.503], [0.373, 8.733, 6.851], [12.449, 13.417, 1.042], [5.362, 3.763, 4.674], [9.009, 3.952, 9.379], [12.984, 11.081, 3.897]], "Se": [[8.454, 1.087, 4.044], [12.177, 1.698, 2.449], [10.811, 12.038, 2.567], [3.019, 4.988, 5.012], [1.154, 11.362, 7.672], [6.892, 2.443, 12.207], [7.817, 5.886, 10.738], [5.463, 2.043, 2.712], [13.297, 7.65, 13.026], [8.982, 5.772, 14.117], [13.762, 7.956, 9.239], [12.745, 7.064, 5.557], [4.237, 4.68, 9.125], [7.347, 4.652, 6.201], [10.688, 2.924, 11.226], [6.571, 9.256, 10.199], [3.02, 7.673, 7.209], [5.956, 5.529, 2.506], [4.531, 6.38, 12.994], [3.249, 10.409, 10.523], [9.444, 12.552, 6.368], [2.644, 13.109, 12.688], [3.059, 2.581, 13.371], [7.789, 14.113, 0.657], [12.801, 5.076, 4.205], [4.755, 1.792, 6.593], [10.33, 5.698, 7.836], [5.877, 11.582, 12.858], [1.224, 1.471, 6.036], [11.037, 9.616, 9.691], [11.178, 14.096, 9.512], [11.401, 0.305, 13.099], [1.262, 2.383, 2.17], [2.622, 9.237, 0.138], [11.833, 9.784, 5.94], [7.242, 9.46, 1.585], [13.683, 3.59, 13.11], [7.609, 2.02, 8.466], [9.566, 6.955, 4.201], [0.383, 4.534, 7.733], [8.414, 12.996, 10.584], [13.486, 11.664, 12.966], [0.531, 12.674, 2.297], [13.132, 8.864, 2.199], [1.452, 9.773, 4.618], [12.956, 13.224, 5.636], [9.616, 10.296, 13.285], [11.344, 2.227, 6.271]]}}, "structure_relaxed_by_dft": {"cubic_cell_side_angstrom": 14.133, "positions_angstrom": {"As": [[2.117, 13.533, 10.345], [3.349, 0.864, 4.758], [1.48, 0.754, 13.602], [9.018, 3.15, 3.147], [0.203, 0.682, 11.276], [8.883, 7.735, 7.556], [11.695, 11.832, 7.208], [5.555, 13.597, 0.06], [0.555, 3.15, 10.933], [10.343, 2.4, 1.159], [7.55, 7.066, 5.537], [3.678, 12.617, 5.479], [0.741, 5.912, 9.617], [6.09, 12.667, 6.099], [3.079, 6.81, 9.421], [11.767, 4.81, 12.458], [5.946, 12.761, 10.822], [7.016, 3.446, 1.537], [7.366, 10.02, 3.931], [2.731, 7.509, 1.832], [4.302, 11.505, 3.355], [12.63, 3.401, 9.479], [6.796, 7.304, 8.941], [5.881, 10.282, 6.711], [1.285, 8.287, 12.278], [13.134, 1.015, 9.002], [6.629, 12.378, 3.663], [2.867, 3.84, 1.276], [11.091, 4.796, 0.736], [0.794, 7.815, 3.434], [2.165, 5.958, 12.638], [1.28, 5.767, 0.78], [1.032, 11.278, 10.149], [5.029, 9.424, 4.551], [5.144, 0.762, 12.044]], "In": [[10.811, 0.002, 4.296], [8.091, 7.034, 2.014], [2.808, 3.447, 7.155], [0.453, 10.527, 0.786], [10.179, 4.436, 5.359], [0.81, 3.52, 4.4], [9.6, 0.803, 7.618], [8.799, 10.403, 10.688], [11.915, 9.793, 12.066], [9.289, 12.959, 13.117], [3.564, 10.25, 7.926], [5.507, 4.529, 11.477], [0.303, 8.769, 6.87], [12.422, 13.362, 1.045], [5.338, 3.818, 4.523], [8.966, 4.041, 9.375], [13.005, 11.076, 3.905]], "Se": [[8.43, 1.122, 4.155], [12.173, 1.617, 2.518], [10.775, 11.988, 2.594], [2.98, 5.014, 4.933], [1.096, 11.343, 7.725], [6.843, 2.453, 12.267], [7.733, 5.955, 10.728], [5.404, 2.025, 2.597], [13.232, 7.671, 12.991], [9.022, 5.715, 14.096], [13.634, 7.839, 9.205], [12.767, 6.946, 5.548], [4.254, 4.701, 9.067], [7.279, 4.735, 6.117], [10.662, 2.971, 11.189], [6.51, 9.293, 10.223], [2.967, 7.7, 7.217], [5.961, 5.477, 2.338], [4.496, 6.4, 12.976], [3.241, 10.363, 10.519], [9.466, 12.553, 6.434], [2.732, 13.047, 12.644], [3.04, 2.592, 13.258], [7.777, 0.009, 0.704], [12.782, 5.034, 4.136], [4.846, 1.809, 6.438], [10.311, 5.785, 7.836], [5.928, 11.561, 12.915], [1.305, 1.408, 6.021], [11.01, 9.689, 9.631], [11.219, 13.988, 9.552], [11.359, 0.398, 13.115], [1.192, 2.381, 2.102], [2.629, 9.236, 0.112], [11.805, 9.741, 5.929], [7.294, 9.448, 1.598], [13.659, 3.498, 13.081], [7.571, 2.08, 8.494], [9.584, 6.975, 4.209], [0.397, 4.465, 7.7], [8.342, 13.069, 10.582], [13.431, 11.711, 12.967], [0.578, 12.657, 2.288], [13.122, 8.851, 2.203], [1.465, 9.797, 4.623], [12.988, 13.205, 5.627], [9.571, 10.311, 13.244], [11.354, 2.283, 6.373]]}}, "run_times": ["melt and quench on a learned NEP in LAMMPS, and an anneal on PET-MAD-S 1.6, 6 runs (100 atoms): 1,177 to 1,246 s each on 4 vCPUs (AMD EPYC).", "r²SCAN+rVV10 relaxation in VASP, 6 runs (100 atoms): 423 to 2,032 s each on 16 vCPUs (AMD EPYC, Intel Xeon).", "r²SCAN response to a field in VASP, 4 runs (100 atoms): 1,697 to 2,156 s each on 16 vCPUs (AMD EPYC, Intel Xeon).", "r²SCAN+rVV10 force constants in VASP, 4 runs (100 atoms): 422 to 799 s each on 16 vCPUs (AMD EPYC, Intel Xeon).", "r²SCAN+rVV10 elastic constants in VASP, 6 runs (100 atoms): 598 to 829 s each on 16 vCPUs (AMD EPYC, Intel Xeon).", "HSE06 levels in VASP, 4 runs (100 atoms): 183 to 218 s each on 16 vCPUs (AMD EPYC, Intel Xeon).", "r²SCAN optical spectrum in VASP, 4 runs (100 atoms): 402 to 527 s each on 16 vCPUs (AMD EPYC, Intel Xeon)."]}